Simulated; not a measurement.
{"material": "amorphous SrTiO₃", "defect": "Zr in place of Ti", "method": "These results are calculated by density functional theory, in the hybrid HSE06 unless a key names another functional. The film is modelled by 6 periodic cells, with no surface, which were chosen from 8 for a low energy and a wide gap. First the learned potential PET-MAD-S 1.6 quenched them from the melt at about 60 K/ps, with springs to keep hot anions from pairing. r²SCAN then aged each by keeping whichever of over 100 local disturbances lowered it, and r²SCAN+rVV10 relaxed it to zero stress. Plain r²SCAN then relaxed its atoms once more. Each site is a random Ti atom of a cell. The film only relaxes about the defect, and isn't melted or annealed with it, so an impurity that was there during growth may be bonded otherwise. Our plane-wave PAW DFT code relaxed each charge at fixed volume and spin, first in r²SCAN (500 eV) from distorted starts and from the neighbouring charges' structures, and then in HSE06 (450 eV) from the best of those, at Γ. Spin–orbit coupling and zero-point motion are left out. Charged cells have Kumagai and Oba's correction, and vertical levels that of Gake et al., both in our own code, with the film's dielectric constants from perturbation theory in r²SCAN, at Γ in one to three of its cells.", "known_error": "In our tests, mostly on vacancies, H and main-group guests in oxides and nitrides, a site's thermodynamic level in HSE06 moved by 0.05 eV in VASP at the same structures (root mean square), by 0.2 in a cell four times as large, and by 0.2 with 60% more starts, which moved a mean of six sites by 0.1. Most hardly moved, and a few by 1 eV or more. Those starts moved HSE06's vertical levels by 0.4 eV, and formation energies in both HSE06 and r²SCAN by 0.2, apart from two sites in Si₃N₄. Where we compared them, HSE06's gaps of such cells lay from about 1.5 eV under measured ones (SiO₂ and AlN) to about 1 over (Nb₂O₅), so whether a level near an edge is in a real film's gap isn't settled.", "check_against_measurements": "In HSE06, eleven vertical levels in amorphous oxides were 0.9 eV from measured absorption, photoemission and detrapping energies (root mean square), which misses our bar of 0.6, though an absorption also has the attraction that these leave out. The error in a change was 1.2 eV, against 2.1 for predicting none. HSE06's thermodynamic levels in two silicate glasses failed against redox potentials in melts: under 80% of pairs were in order, and changes were worse than predicting none. A melt compensates each charge and these cells don't, and the errors follow the defect's charge, by about 1 eV for each unit.", "definitions": "A level is the Fermi level at which two relaxed charges are equal in energy, whatever barrier lies between them. A vertical level keeps the atoms of its first charge, and has no attraction between electron and hole. Each method's edges are its own highest filled and lowest empty levels of the same cell with nothing added. They can be tail states, and they and the film's own traps can lie on the miscoordinated atoms that a fast quench leaves. U is the level at which a charge gains an electron less that at which it loses one. It is given only at sites where every carrier is on or beside the defect, and the spin on the Zr changes in both steps with no bond between anions made or broken, so its mean needn't be the difference of the mean levels. A carrier counts as spread if under about half of it lies in a sphere of 15 atoms' volume. So small a cell can't hold a shallow, hydrogen-like state. A state with no unpaired electron is spin-restricted. Each method has its own state of each charge, which is the lowest that it found, except that one with a spread carrier has to be 0.7 eV lower to count, and one with a carrier trapped elsewhere 0.5 eV. Charges that weren't tried can be lower, as the film itself can trap further carriers. A bond is any contact within 0.45 Å of the covalent radii's sum that no third atom bridges at over 80°. Formation energies have the Fermi level at the method's own valence edge, and exchange atoms with ω-Zr and ω-Ti. They leave out what the glass itself gained, where undoing the defect shows a gain. If the Zr held all the change, its formal valence would be the charge plus 4. An atom's spin or share is that in its Voronoi cell.", "charges_tried": ["+1", "0", "−1"], "site": "5 of 6", "place_angstrom": [9.81, 0.26, 9.21], "bonds_of_the_Ti_that_was_there_in_r2scan": "O at 1.82, O at 1.88, O at 1.96, O at 1.97, O at 2.09, O at 2.10 Å", "the_host_cells_atoms_by_number_of_bonds_in_r2scan": {"O": {"3": 14, "4": 40, "5": 9}, "Sr": {"4": 1, "6": 6, "7": 7, "8": 6, "9": 1}, "Ti": {"4": 6, "5": 13, "6": 2}}, "structure_before_relaxing_made_from_the_r2scan_host": {"lattice_angstrom": [[11.443, -0.013, 0.258], [-0.013, 11.755, 0.072], [0.257, 0.072, 11.609]], "positions_angstrom": {"O1": [4.34, 10.7, 6.06], "O2": [10.45, 4.38, 7.24], "O3": [7.35, 6.31, 5.52], "O4": [7.65, 3.07, 11.07], "O5": [8.43, 11.63, 3.08], "O6": [7.94, 4.73, 8.48], "O7": [0.7, 8.06, 2.17], "O8": [5.87, 0.9, 9.44], "O9": [1.6, 5.86, 6.23], "O10": [5.64, 9.7, 1.68], "O11": [1.73, 10.76, 7.33], "O12": [8.86, 8.79, 3.14], "O13": [4.1, 3.38, 1.82], "O14": [6.1, 6.74, 1.42], "O15": [4.25, 10.27, 8.9], "O16": [2.01, 8.02, 4.52], "O17": [1.62, 9.99, 0.01], "O18": [11.07, 3.3, 2.22], "O19": [4.12, 8.38, 11.64], "O20": [3.61, 1.68, 7.8], "O21": [8.29, 1.1, 8.62], "O22": [6.29, 0.63, 0.4], "O23": [1.92, 2.21, 3.44], "O24": [10.92, 5.05, 10.88], "O25": [8.32, 4.06, 1.99], "O26": [9.1, 7.48, 9.55], "O27": [6.93, 8.7, 7.88], "O28": [6.78, 1.25, 5.83], "O29": [1.42, 7.29, 11.26], "O30": [10.83, 2.08, 9.35], "O31": [1.5, 4.2, 8.92], "O32": [3.28, 1.31, 10.6], "O33": [2.77, 9.96, 2.52], "O34": [6.41, 3.87, 4.33], "O35": [11.38, 11.18, 10.35], "O36": [10.83, 11.77, 7.63], "O37": [3.12, 6.99, 1.96], "O38": [9.72, 2.62, 4.62], "O39": [10.05, 9.52, 0.48], "O40": [3.29, 8.16, 7.22], "O41": [9.75, 6.94, 1.4], "O42": [9.05, 0.6, 10.99], "O43": [6.82, 9.38, 10.59], "O44": [9.16, 10.25, 9.05], "O45": [3.76, 3.14, 5.32], "O46": [4.75, 3.79, 9.49], "O47": [4.45, 5.95, 5.08], "O48": [1.23, 6.91, 8.7], "O49": [-0.01, 8.61, 6.85], "O50": [5.95, 3.65, 6.85], "O51": [1.03, 10.86, 4.77], "O52": [1.07, 2.55, 6.78], "O53": [9.89, 10.51, 5.44], "O54": [0.07, 0.87, 0.72], "O55": [2.14, 4.75, 11.5], "O56": [11.34, 10.33, 2.57], "O57": [6.95, 10.01, 5.02], "O58": [4.85, 1.55, 3.76], "O59": [4.7, 8.03, 3.62], "O60": [6.16, 5.99, 10.2], "O61": [2.41, 4.99, 3.53], "O62": [5.42, 6.05, 7.55], "O63": [10.15, 5.37, 3.9], "Sr64": [5.04, 10.84, 3.7], "Sr65": [5.62, 8.16, 5.9], "Sr66": [10.92, 0.76, 3.5], "Sr67": [7.92, 6.43, 3.09], "Sr68": [4.25, 5.22, 0.27], "Sr69": [1.53, 0.77, 8.87], "Sr70": [3.31, 4.34, 7.3], "Sr71": [9.17, 6.46, 7.28], "Sr72": [0.46, 4.13, 4.95], "Sr73": [6.42, 2.5, 1.97], "Sr74": [8.48, 2.77, 6.85], "Sr75": [2.6, 0.95, 5.59], "Sr76": [4.97, 7.93, 9.34], "Sr77": [6.53, 11.28, 7.51], "Sr78": [7.78, 10.48, 0.9], "Sr79": [8.44, 5.74, 11.17], "Sr80": [11.22, 8.72, 9.87], "Sr81": [4.69, 10.92, 11.26], "Sr82": [1.95, 2.4, 0.84], "Sr83": [0.48, 5.67, 1.74], "Sr84": [10.16, 2.73, 11.69], "Ti85": [7.4, 1.41, 10.54], "Ti86": [1.54, 7.42, 6.98], "Ti87": [4.41, 1.97, 9.35], "Ti88": [3.33, 3.31, 3.5], "Ti89": [9.64, 3.79, 3.23], "Ti90": [7.98, 8.91, 9.33], "Ti91": [11.54, 3.4, 8.27], "Ti92": [1.34, 9.54, 3.39], "Ti93": [11.37, 10.42, 6.56], "Ti94": [3.36, 10.01, 7.39], "Ti95": [6.2, 4.89, 8.77], "Ti96": [5.63, 2.43, 5.22], "Ti97": [8.51, 10.29, 4.24], "Ti98": [2.12, 8.31, 0.69], "Ti99": [4.94, 8.05, 1.75], "Ti100": [3.2, 6.8, 3.87], "Ti101": [0.03, 10.91, 0.3], "Ti102": [1.11, 5.52, 10.19], "Ti103": [10.31, 8.51, 1.99], "Ti104": [5.98, 5.17, 5.72], "Zr105": [9.81, 0.26, 9.21]}}, "gap_in_hse06_ev": 4.97, "gap_in_r2scan_ev": 3.64, "levels": [{"charges": "+1/0", "above_valence_edge_in_hse06_ev": 0.67, "below_conduction_edge_in_hse06_ev": 4.29, "above_valence_edge_in_r2scan_ev": 0.03, "notes_on_hse06": ["Here the spin changes on the atoms beside the Zr, and hardly on the Zr itself."]}, {"charges": "0/−1", "above_valence_edge_in_hse06_ev": 4.17, "below_conduction_edge_in_hse06_ev": 0.8, "above_valence_edge_in_r2scan_ev": 3.62, "notes_on_hse06": ["Here a carrier lies mainly on the film's atoms beyond the defect's first neighbours at charge −1, in a trap that the film has anyway or that the defect made."]}], "vertical_levels": [{"from_charge": "+1", "to_charge": "0", "above_valence_edge_in_hse06_ev": 2.49, "below_conduction_edge_in_hse06_ev": 2.48}], "states_in_hse06": [{"charge": "+1", "unpaired_electrons": 1, "carriers": "on or beside the defect", "lowest_of_the_charges_tried_at_fermi_levels": "below 0.67 eV", "formation_energy_in_r2scan_ev": -0.61, "correction_included_in_hse06_ev": 0.17, "bonds_of_the_added_Zr": "O at 1.98, O at 2.01, O at 2.05, O at 2.12, O at 2.12, O at 2.19 Å", "atoms_with_most_spin": [{"atom": "O21", "spin": 0.84, "from_the_added_atom_angstrom": 2.2, "bonds": "Ti at 2.17, Zr at 2.19, Sr at 2.46 Å"}], "other_minima": [{"uncorrected_energy_over_this_in_hse06_ev": 0.11, "unpaired_electrons": 1}, {"uncorrected_energy_over_this_in_hse06_ev": 0.5, "unpaired_electrons": 1}], "unpaired_electrons_tried_in_either_method": [1], "starts": {"HSE06": 3, "r²SCAN": 9}, "largest_force_ev_per_angstrom": 0.028, "relaxed_positions_of_atoms_that_moved_over_0.15_angstrom": {"O4": [7.62, 3.16, 11.24], "O5": [8.56, 11.57, 3.17], "O6": [7.92, 4.88, 8.5], "O8": [6.06, 0.94, 9.4], "O21": [8.29, 1.68, 8.76], "O26": [9.12, 7.68, 9.48], "O27": [6.76, 8.63, 7.94], "O35": [11.33, 11.04, 10.25], "O36": [10.79, 11.71, 7.47], "O44": [8.54, 10.59, 8.76], "O48": [1.4, 6.85, 8.78], "O49": [0.11, 8.59, 6.97], "O53": [9.96, 10.17, 5.43], "O54": [0.15, 0.84, 0.53], "Sr69": [1.64, 0.75, 8.98], "Sr74": [8.44, 3.0, 6.68], "Sr79": [8.41, 5.85, 11.06], "Sr80": [11.33, 8.55, 9.99], "Ti85": [7.37, 1.51, 10.71], "Ti90": [7.85, 8.99, 9.3]}}, {"charge": "0", "unpaired_electrons": 0, "lowest_of_the_charges_tried_at_fermi_levels": "above 0.67 eV and below 4.17 eV", "formation_energy_in_r2scan_ev": -0.58, "bonds_of_the_added_Zr": "O at 1.98, O at 2.01, O at 2.07, O at 2.09, O at 2.15, O at 2.16 Å", "unpaired_electrons_tried_in_either_method": [0], "starts": {"HSE06": 1, "r²SCAN": 9}, "largest_force_ev_per_angstrom": 0.014, "relaxed_positions_of_atoms_that_moved_over_0.15_angstrom": {"O36": [10.9, 11.82, 7.48], "O44": [9.18, 10.14, 8.91]}}, {"charge": "−1", "unpaired_electrons": 1, "carriers": "some trapped elsewhere in the film", "lowest_of_the_charges_tried_at_fermi_levels": "above 4.17 eV", "formation_energy_in_r2scan_ev": 3.05, "correction_included_in_hse06_ev": 0.02, "bonds_of_the_added_Zr": "O at 1.98, O at 2.01, O at 2.07, O at 2.09, O at 2.13, O at 2.17 Å", "atoms_with_most_spin": [{"atom": "Ti100", "spin": 0.87, "from_the_added_atom_angstrom": 8.6, "bonds": "O at 1.90, O at 2.03, O at 2.03, O at 2.05, O at 2.12 Å"}], "other_minima": [{"uncorrected_energy_over_this_in_hse06_ev": 0.18, "unpaired_electrons": 1}], "unpaired_electrons_tried_in_either_method": [1], "starts": {"HSE06": 2, "r²SCAN": 8}, "largest_force_ev_per_angstrom": 0.034, "relaxed_positions_of_atoms_that_moved_over_0.15_angstrom": {"O16": [1.9, 8.15, 4.62], "O30": [10.99, 2.11, 9.41], "O36": [10.9, 11.83, 7.47], "O44": [9.15, 10.17, 8.89], "O58": [5.05, 1.43, 3.73]}}]}